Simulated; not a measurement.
{"formula": "Ca5Cu2Ir2O12", "space_group": "P1", "property": "Bader charges", "method": {"name": "r²SCAN+U (U = 3 eV on Cu), with Bader's analysis of the density", "program": "our DFT code", "known_error": "In our tests on over 100 crystals, our DFT code's and VASP's mean charges of an element differed by 0.01 e in the median, and by about 0.3 e at most, in perchlorates, where our DFT code's match a calculation with all the electrons."}, "notes": ["Sites are numbered by element in the order of the structure's list, and are given only where an element's atoms differ by 0.05 e or more.", "A Bader charge is not an oxidation state: in a salt it's usually smaller, and in an alloy it also counts how the atoms share the space.", "Our own script averages the atoms' charges, and gives any maximum of the density on a bond between two like atoms of a non-metal or metalloid to those atoms.", "The values leave out spin–orbit coupling.", "The remaining notes are on the crystal's structure and ground state.", "With spin–orbit coupling a gap in r²SCAN+U is usually too narrow, so it needn't be nearer the real one than the gap without.", "The magnetic orders were compared without spin–orbit coupling, which is strong on Ir, and can change which is lowest.", "r²SCAN+U can choose the wrong magnetic order, or give one to a crystal that really has none.", "Where Cu is beyond divalent, the gap and the moments can be false: r²SCAN with a U gave both to LaCuO₃, whose films are paramagnetic metals (Wang et al., arXiv:2504.07369, 2025)."], "caution": "The crystal's structure or ground state is in some doubt; see the notes after the results.", "values": {"mean_charges_e": {"Ca": 1.6, "Cu": 1.09, "Ir": 1.94, "O": -1.17}, "charges_of_unlike_sites_e": {"O1": -1.14, "O2": -1.2, "O3": -1.22, "O4": -1.14, "O5": -1.15, "O6": -1.15, "O7": -1.12, "O8": -1.21, "O9": -1.21, "O10": -1.23, "O11": -1.11, "O12": -1.2}, "mean_basin_volumes_Å3": {"Ca": 11.7, "Cu": 11.4, "Ir": 11.1, "O": 13.7}}, "structure": {"cell": {"a": 6.431, "b": 6.493, "c": 6.44, "alpha": 91.56, "beta": 92.22, "gamma": 90.66}, "sites": [["Ca", "1a", 0, 0, 0], ["Ca", "1a", 0.1319, 0.8517, 0.4848], ["Ca", "1a", 0.4975, 0.118, 0.8657], ["Ca", "1a", 0.6449, 0.6181, 0.6958], ["Ca", "1a", 0.7933, 0.4844, 0.2017], ["Cu", "1a", 0.216, 0.4745, 0.7562], ["Cu", "1a", 0.5594, 0.0047, 0.4096], ["Ir", "1a", 0.3872, 0.728, 0.0907], ["Ir", "1a", 0.8876, 0.2338, 0.5974], ["O", "1a", 0.1035, 0.6829, 0.1558], ["O", "1a", 0.1751, 0.1769, 0.7137], ["O", "1a", 0.2962, 0.7676, 0.7924], ["O", "1a", 0.3505, 0.0192, 0.1839], ["O", "1a", 0.4358, 0.4489, 0.9716], ["O", "1a", 0.4942, 0.7128, 0.3826], ["O", "1a", 0.5994, 0.2894, 0.5055], ["O", "1a", 0.6713, 0.7986, 0.0214], ["O", "1a", 0.7823, 0.9493, 0.6369], ["O", "1a", 0.8204, 0.2995, 0.8849], ["O", "1a", 0.9436, 0.1559, 0.3207], ["O", "1a", 0.9768, 0.5267, 0.5626]], "relaxed_in": "r²SCAN+U (U = 3 eV on Cu)", "starting_structure": "a calculated one from the Materials Project"}, "ground_state": {"method": "r²SCAN+U", "program": "our DFT code", "energy_above_hull_meV_per_atom": 86, "magnetic_order": "ferrimagnetic"}, "notes_on_the_results": {"notes": ["The remaining notes are on the crystal's structure and ground state.", "Its opposed Cu and Ir moments are equal, as in an antiferromagnet, and it counts as ferrimagnetic only because no symmetry relates their sites.", "The crystal has moments on Ir, which has no U, and in our tests on such compounds the gap in r²SCAN+U was typically a third of HSE06's."]}, "run_times": {"this_property": ["Our DFT code, r²SCAN+U single point with Bader charges (21 atoms, 144 k-points, spin-polarised): 2.4 min on 16 vCPUs (Intel Xeon)."]}}